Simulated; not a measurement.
{"formula": "C20H15N2OP", "space_group": "P-1", "property": "orbital make-up of the electronic states", "method": {"name": "r²SCAN+rVV10, with Löwdin's projections of the states", "program": "our DFT code", "known_error": "In our tests on 61 crystals, our DFT code and VASP agreed within 0.05 eV on a centre and 1 point on a share nine times in ten, but another choice of orbitals often changes a share by 10 to 60% of itself, and typically moves a centre by 0.1 eV, or by 0.3 for an early metal's d and 0.7 for a metal's p."}, "notes": ["Our DFT code projects the states on free atoms' orbitals, made orthogonal by Löwdin's method, and our own script averages over energy, so counts and shares are approximate.", "A shell's centre is the mean energy of the middle 80% of its filled states, over all its element's atoms, and its marks are the means around their 10% and 90% points. Its count includes its share of the bonds, so a formally empty shell has one too.", "What a shell has below the lowest energy that is counted, as in the 2s bands of N, O and F, is left out, so its count can be short.", "Energies are from the valence-band top, and states are counted down to −12 eV. A shell may have gaps between its marks, so its centre is a mean and needn't be a level. Weight in a distant band can pull a mark far out, and the centre too.", "The shares of the highest filled and the lowest empty state are means over any states that are degenerate with them. Those within 0.3 eV can differ, since a flatter band nearby can outweigh that state.", "The rest of the states lies in shells that aren't named, such as most elements' outer s, or in no orbital, as between the atoms.", "The remaining notes are on the crystal's structure and ground state.", "In a crystal of molecules, the gap in r²SCAN+rVV10 was typically 35 to 45% narrower than by G₀W₀ in our tests."], "structure": {"cell": {"a": 8.242, "b": 10.434, "c": 10.366, "alpha": 111.44, "beta": 103.53, "gamma": 92.09}, "sites": [["C", "2i", 0.0461, 0.2411, 0.1659], ["C", "2i", 0.0745, 0.1803, 0.2646], ["C", "2i", 0.1174, 0.7254, 0.3423], ["C", "2i", 0.1199, 0.1962, 0.0498], ["C", "2i", 0.156, 0.2045, 0.842], ["C", "2i", 0.1872, 0.6111, 0.2662], ["C", "2i", 0.1785, 0.0742, 0.2526], ["C", "2i", 0.2106, 0.4395, 0.7604], ["C", "2i", 0.2212, 0.8402, 0.4539], ["C", "2i", 0.2171, 0.4953, 0.6573], ["C", "2i", 0.224, 0.0877, 0.0365], ["C", "2i", 0.2618, 0.099, 0.8307], ["C", "2i", 0.2518, 0.0282, 0.1407], ["C", "2i", 0.2877, 0.518, 0.9052], ["C", "2i", 0.2995, 0.6282, 0.6992], ["C", "2i", 0.3606, 0.611, 0.3036], ["C", "2i", 0.3698, 0.6513, 0.9466], ["C", "2i", 0.3754, 0.7068, 0.8442], ["C", "2i", 0.3943, 0.8395, 0.4894], ["C", "2i", 0.4642, 0.725, 0.4153], ["H", "2i", 0.035, 0.6788, 0.828], ["H", "2i", 0.0167, 0.2115, 0.3532], ["H", "2i", 0.1068, 0.5228, 0.1783], ["H", "2i", 0.1592, 0.4339, 0.5442], ["H", "2i", 0.1656, 0.9293, 0.5105], ["H", "2i", 0.1987, 0.03, 0.3339], ["H", "2i", 0.2831, 0.4759, 0.9858], ["H", "2i", 0.3043, 0.6709, 0.619], ["H", "2i", 0.3169, 0.0633, 0.7404], ["H", "2i", 0.3306, 0.9457, 0.1282], ["H", "2i", 0.4155, 0.5216, 0.2464], ["H", "2i", 0.4279, 0.7117, 0.0598], ["H", "2i", 0.4344, 0.8122, 0.8771], ["H", "2i", 0.4005, 0.2738, 0.5559], ["H", "2i", 0.4758, 0.9283, 0.5757], ["P", "2i", 0.1049, 0.2648, 0.6951], ["O", "2i", 0.1533, 0.1669, 0.5683], ["N", "2i", 0.0879, 0.2541, 0.9504], ["N", "2i", 0.2963, 0.0418, 0.9259]], "relaxed_in": "r²SCAN+rVV10", "starting_structure": "a measured one from the Crystallography Open Database"}, "values": {"filled_shells": {"C 2p": {"electrons_per_atom": 2.9, "centre_eV": -4.49, "lower_mark_eV": -9.4, "upper_mark_eV": -0.8}, "H 1s": {"electrons_per_atom": 0.7, "centre_eV": -5.47, "lower_mark_eV": -9.6, "upper_mark_eV": -2.8}, "P 3p": {"electrons_per_atom": 1.9, "centre_eV": -5.36, "lower_mark_eV": -9.9, "upper_mark_eV": -2.7}, "O 2p": {"electrons_per_atom": 5.0, "centre_eV": -2.12, "lower_mark_eV": -4.7, "upper_mark_eV": -0.8}, "N 2p": {"electrons_per_atom": 3.5, "centre_eV": -3.67, "lower_mark_eV": -9.2, "upper_mark_eV": -0.2}}, "shares_within_0.3_eV_of_the_valence_band_top_percent": {"N 2p": 46, "C 2p": 28, "O 2p": 7, "H 1s": 4, "P 3p": 1, "the rest": 14}, "shares_within_0.3_eV_of_the_conduction_band_bottom_percent": {"C 2p": 50, "N 2p": 44, "P 3p": 1, "O 2p": 1, "the rest": 4}, "shares_of_the_highest_filled_state_percent": {"N 2p": 46, "C 2p": 28, "O 2p": 7, "H 1s": 3, "P 3p": 1, "the rest": 14}, "shares_of_the_lowest_empty_state_percent": {"C 2p": 51, "N 2p": 43, "P 3p": 1, "the rest": 4}}, "ground_state": {"method": "r²SCAN+rVV10", "program": "our DFT code", "energy_above_hull_meV_per_atom": 221, "magnetic_order": "none"}, "run_times": {"this_property": ["Our DFT code, r²SCAN+rVV10 single point with density of states (78 atoms, 36 k-points, 252-point k-mesh for the density of states): 8.0 min on 16 vCPUs (Intel Xeon)."]}}